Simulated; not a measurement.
{"formula": "Ti4VRh3", "space_group": "I4/mmm", "property": "surface energy and work function", "of": {"face": "(1 0 1)", "terminations": ["Ti, with Rh at 0.50 Å and Ti at 1.00 Å beneath it as cut", "Rh, with Ti at 0.53 Å and V at 1.03 Å beneath it as cut"]}, "method": {"name": "r²SCAN on a slab", "program": "dft", "known_error": "In our r²SCAN tests, work functions were 0.2 eV too low on average and up to 0.7 (37 faces of 16 crystals), and five elements' mean surface energies within 21% of measurement; compounds' are untested."}, "notes": ["The surface stress is rough: in our test on one face of a metal, it went from 0.8 to 1.9 N/m with the mesh and the thickness.", "The cut breaks 28.2 Ti–Rh (2.65 to 2.70 Å), 17.6 Ti–Ti (3.08 to 3.14 Å), 10.6 Rh–Rh (3.06 to 3.08 Å), 7.0 Ti–V (2.65 Å) and 7.0 V–Rh (3.08 Å) bonds per nm², for the two new faces together.", "The slab's two sides differ, so its energy and stress are their means, and any pair of numbers is in the order of the terminations.", "The slab is bare and stoichiometric. A learned potential (PET-OMat) chose its cut and starting positions, from which r²SCAN relaxed it, with its middle held. A reconstruction may have been missed, and no other thickness was tried."], "structure": {"cell": {"a": 4.355, "c": 12.296}, "sites": [["Ti", "8g", 0, 0.5, 0.1222], ["V", "2a", 0, 0, 0], ["Rh", "2b", 0, 0, 0.5], ["Rh", "4e", 0, 0, 0.2514]], "relaxed_in": "r²SCAN", "starting_structure": "a guess, made by putting other elements into another crystal's structure, and relaxing or resizing it with learned potentials", "slab": {"atoms": 24, "thickness_A": 12.3, "surface_cell": {"a": 4.36, "b": 6.88, "gamma": 108.5}}}, "values": {"mean_surface_energy_J_per_m2": 2.48, "work_function_eV": [3.82, 4.41], "mean_tensile_surface_stress_averaged_over_directions_N_per_m": 1.7, "outer_atoms_move_out_from_slab_middle_A": [{"Ti": -0.2}, {"Rh": -0.26}]}, "ground_state": {"method": "r²SCAN", "program": "dft", "energy_above_hull_meV_per_atom": 0, "magnetic_order": "none"}, "notes_on_the_results": {"notes": ["Another cut of this face gives 2.54 J/m², as the mean of its two sides.", "Another cut of this face gives 2.62 J/m²."]}, "run_times": {"this_property": ["The learned potential PET-OMat, first guess at the structure, which DFT may not use (8 atoms): 9 s on 4 vCPUs (AMD EPYC).", "The learned potential PET-OMat, screening and relaxations of candidate slabs, 3 runs (at most 112 atoms): from 47 s (1 face) to 2.2 min (14 faces) on 16 vCPUs (AMD EPYC), summing to 3.9 min.", "r²SCAN relaxation in a fixed cell, 6 runs (cell with vacuum): from 11 s (24 atoms, 81 k-points, 4 steps) to 4.5 min (48 atoms, 30 k-points, 11 steps) on 16 vCPUs, summing to 11 min.", "r²SCAN single point, 7 runs: from 15 s (24 atoms, 169 k-points, cell with vacuum) to 3.2 min (48 atoms, 56 k-points, cell with vacuum) on 16 vCPUs, summing to 8.5 min.", "r²SCAN single point, 3 runs (8 atoms): from 43 s (1,859 k-points) to 68 s (1,664 k-points) on 4 vCPUs (AMD EPYC), summing to 2.8 min.", "Together these used 6.3 vCPU-hours.", "These runs were for 6 cuts of its faces together."]}}